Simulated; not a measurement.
{"formula": "Rb4ZnF6", "space_group": "R-3c", "property": "band gap", "method": {"name": "HSE06, without phonons or spin–orbit coupling, but for the values that name the coupling", "program": "dft"}, "notes": ["Coordinates of k are in the reciprocal axes of the conventional cell."], "values": {"band_gap_eV": 6.93, "gap_type": "indirect, but nearly direct", "valence_top_at": "zone-boundary point k = (0, 0.5, 1)", "conduction_bottom_at": "Γ", "least_direct_gap_eV": 6.96, "least_direct_gap_at": "Γ", "band_gap_with_spin_orbit_eV": 6.93}, "structure": {"cell": {"a": 10.433, "c": 13.25}, "sites": [["Rb", "6a", 0, 0, 0.25], ["Rb", "18e", 0.3646, 0, 0.25], ["Zn", "6b", 0, 0, 0], ["F", "36f", 0.0199, 0.1707, 0.4098]], "relaxed_in": "r²SCAN", "starting_structure": "a guess, made by putting other elements into a known structure and scaling its cell"}, "ground_state": {"method": "r²SCAN", "program": "dft", "energy_above_hull_meV_per_atom": 17, "band_gap_eV": 5.42, "magnetic_order": "none"}, "notes_on_the_results": {"notes": ["Spin–orbit coupling doesn't change the gap in r²SCAN on this structure, and so is taken not to change HSE06's."], "on_the_method": {"known_error": "In our tests on 19 halides to which it gave over 6 eV, HSE06 was 2 eV narrower than the measured gap on average."}}, "run_times": {"this_property": ["HSE06 single point with band energies (22 atoms, 3×3×3 k-mesh, bands at 3 k-points): 40 s on 16 vCPUs (Intel Xeon).", "r²SCAN+SOC single point with band energies (22 atoms, 3×3×3 k-mesh, with a search for the band edges over many further k-points): 30 s on 16 vCPUs (Intel Xeon).", "Together these used 19 vCPU-minutes.", "Of these, the runs added for a study of the band edges with spin–orbit coupling (methods run: r²SCAN+SOC) used 8.0 vCPU-minutes.", "A calculation may also rest on runs that weren't added for it."]}}